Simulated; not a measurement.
{"formula": "PrBS3", "space_group": "Pna2_1", "property": "electric field gradients and quadrupole couplings", "method": {"name": "r²SCAN", "program": "our DFT code", "known_error": "In our tests on 74 crystals, 83 quadrupole couplings of various elements lay typically 10% from the measured ones, and within 25% four times in five, though small ones can be far off."}, "notes": ["The gradients are for atoms at rest. Vzz is the tensor's principal value of largest size. A coupling is the size of eQVzz/h, for the isotope's tabulated quadrupole moment Q (Stone, IAEA, INDC(NDS)-0833, 2021). A site's number counts its element's sites in the structure's order.", "Any hyperfine field from the 4f moments of Pr is left out.", "The remaining notes are on the crystal's structure and ground state.", "Pr is calculated as trivalent, with its 4f electrons held in the core, so their moment and levels are left out. Its PAW file is pslibrary's, regenerated with an added f projector that was set by agreement with VASP.", "The gap in r²SCAN is usually too narrow, but the 4f levels that are left out, above all Pr's and Tb's, can really lie inside a wide gap, and make the real one narrower still."], "caution": "Some of these results are doubtful; see the notes after them.", "values": {"sites": {"Pr": {"Vzz_1e21_V_per_m2": null}, "B": {"Vzz_1e21_V_per_m2": 2.51, "asymmetry": 0.09, "Vzz_axis": "at 86° to its shortest bond (to S)", "isotope": "11B", "quadrupole_coupling_size_MHz": 2.47, "highest_NQR_line_MHz": 1.23}, "S1": {"Vzz_1e21_V_per_m2": -8.04, "asymmetry": 0.81, "isotope": "33S", "quadrupole_coupling_size_MHz": 13.5, "highest_NQR_line_MHz": 7.45}, "S2": {"Vzz_1e21_V_per_m2": 7.35, "asymmetry": 0.77, "isotope": "33S", "quadrupole_coupling_size_MHz": 12.3, "highest_NQR_line_MHz": 6.74}, "S3": {"Vzz_1e21_V_per_m2": 6.57, "asymmetry": 0.47, "isotope": "33S", "quadrupole_coupling_size_MHz": 11.0, "highest_NQR_line_MHz": 5.71}}}, "structure": {"cell": {"a": 7.676, "b": 6.034, "c": 8.99}, "sites": [["Pr", "4a", 0.1144, 0.0713, 0], ["B", "4a", 0.146, 0.5963, 0.1715], ["S", "4a", -0.0017, 0.4039, 0.5133], ["S", "4a", 0.1725, 0.8348, 0.2937], ["S", "4a", 0.2041, 0.8665, 0.7022]], "relaxed_in": "r²SCAN", "starting_structure": "a measured one from the Crystallography Open Database"}, "ground_state": {"method": "r²SCAN", "program": "our DFT code", "energy_above_hull_meV_per_atom": 0, "magnetic_order_without_4f_moments": "none"}, "notes_on_the_results": {"notes": ["In 10²¹ V/m², Vzz comes out as +7.89 (asymmetry 0.51) at Pr. That isn't given as a value, since the 4f electrons are frozen as a round shell, which leaves out their own gradient.", "Among the atoms of B, Vzz lies along 4 different directions.", "By Löwdin's projections, B's p orbital along the axis of Vzz holds 0.60 electrons, and the two across it 0.84 each on average. These counts move charge from anions to cations, so they compare only between sites with like neighbours, and to about 0.03 electron. In our tests such counts followed large changes of a gradient, but not always those of about 10%.", "Where the asymmetry is near 1, Vzz's sign and axis say little."]}, "run_times": {"this_property": ["Our DFT code, r²SCAN single point with electric field gradients (20 atoms, 96 k-points): 20 s on 4 vCPUs (AMD EPYC).", "Our DFT code, r²SCAN single point (20 atoms, 96 k-points): 30 s on 4 vCPUs (AMD EPYC).", "Together these used 3.3 vCPU-minutes."]}}